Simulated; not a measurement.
{"formula": "Mg5Si3", "space_group": "I4/mcm", "property": "relaxed structure and formation energy", "method": {"name": "r²SCAN", "program": "dft", "known_error": "On alloys and other crystals with few anions or none in our tests, it missed measured formation enthalpies by 0.05 eV per atom and volumes by 1.5% on average. Its competing phases and elements may have used one too. Put on one zero, their energies agreed within 0.13 meV per atom in nine of ten, but about one magnetic run in fifty ended in another state."}, "notes": ["A learned potential took the relaxation's first steps, and DFT finished it. No distortion of lower symmetry was looked for, except any that an order of spins or orbitals brings, so the crystal may be unstable against one.", "The hull is built from a list of measured and predicted phases of these elements, in the same method. Most of those were relaxed by a learned potential and then loosely by DFT, which in a few left the potential's cell as it was.", "The states at the Fermi level are averaged over about 0.1 eV.", "A label such as Mg1 counts that element's sites, in the structure's order.", "The formation energy is relative to hcp Mg and diamond Si."], "values": {"formation_energy_eV_per_atom": -0.059, "energy_above_hull_meV_per_atom": 132, "cohesive_energy_eV_per_atom": 2.88, "band_gap_eV": 0.0, "states_at_fermi_level_per_eV_per_atom": 0.3, "unenhanced_sommerfeld_coefficient_mJ_per_K2_per_mol_of_atoms": 0.71, "density_g_per_cm3": 2.21, "volume_Å3_per_atom": 19.32, "magnetic_order": "none", "dimensions_of_bonding": 3, "is_polar": false, "nearest_neighbours_Å": {"Si–Si": 2.34, "Mg–Si": 2.67}, "neighbours": {"Mg1": "6 Si (4 at 2.67 and 2 at 3.40 Å) and 8 Mg at 3.18 Å", "Mg2": "5 Si (1 at 2.75, 2 at 2.85 and 2 at 2.87 Å) and 4 Mg (1 at 3.14, 2 at 3.18 and 1 at 3.39 Å)", "Si1": "10 Mg (8 at 2.85 and 2 at 3.40 Å)", "Si2": "1 Si at 2.34 Å and 8 Mg (2 at 2.67, 2 at 2.75 and 4 at 2.87 Å)"}, "lowest_mixture_of_other_formulas": [{"formula": "Mg2Si", "space_group": "Fm-3m", "share_of_atoms": 0.938, "formation_energy_eV_per_atom": -0.204, "structure_is_from": "the Materials Project"}, {"formula": "Si", "share_of_atoms": 0.062}], "energy_above_that_mixture_meV_per_atom": 132}, "structure": {"cell": {"a": 6.74, "c": 13.609}, "sites": [["Mg", "4c", 0, 0, 0], ["Mg", "16l", 0.1777, 0.6777, 0.1465], ["Si", "4a", 0, 0, 0.25], ["Si", "8h", 0.3772, 0.8772, 0]], "relaxed_in": "r²SCAN", "before_relaxation": {"source": "a guess, made by putting other elements into another crystal's structure, and relaxing or resizing it with learned potentials", "space_group": "I4/mcm", "cell": {"a": 6.764, "c": 13.466}, "sites": [["Mg", "4c", 0, 0, 0], ["Mg", "16l", 0.1744, 0.6744, 0.1466], ["Si", "4a", 0, 0, 0.25], ["Si", "8h", 0.3767, 0.8767, 0]]}}, "notes_on_the_results": {"notes": ["Another structure of this formula, one built by analogy with a form of Ba₅Si₃, in space group P4/ncc, lies 1 meV per atom below the crystal, which counts as a tie, and has nearly the same volume.", "The relaxed crystal is itself among the listed phases, one built by analogy with a form of Ca₅Si₃.", "No moments survive from a start with parallel spins."]}, "run_times": {"relaxation_and_ground_state": ["The learned potential PET-MAD, first guess at the structure, which DFT may not use (16 atoms): 10 s on 4 vCPUs (AMD EPYC).", "r²SCAN single point, 4 runs (16 atoms): from 8 s (147 k-points, light settings) to 18 s (32 k-points, spin-polarised) on 4 vCPUs (AMD EPYC), summing to 52 s.", "r²SCAN relaxation (16 atoms, 147 k-points, 6 steps): 9 s on 16 vCPUs (AMD EPYC).", "r²SCAN single point with band energies (16 atoms, 147 k-points, bands at 90 k-points): 15 s on 16 vCPUs (AMD EPYC).", "Together these used 11 vCPU-minutes."]}}